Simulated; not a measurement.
{"material": "amorphous SiO₂/largely crystalline HfO₂ with an oxide layer of 75% Li and 25% W", "family": "dipole layers between amorphous silica and largely crystalline hafnia", "design": {"dopant": "Li", "codopant": "W", "share": 25}, "added_cations_1e14_per_cm2": {"Li": 5.44, "W": 1.81}, "method": "Learned potentials made this structure. NEP89 quenched the two films, and PET-MAD relaxed them, and then, with every mass set to 25 u, melted the middle of the stack at 5000 K, held it at 3200 K for 4.5 ps, cooled it to 1400 K in 9 ps and then to 100 K, and relaxed it. r²SCAN at 500 eV (PAW, Γ point, dipole correction) then relaxed it for up to 12 steps, towards 0.12 eV/Å. Atoms tagged 0 stayed where the potentials put them, and those tagged 2 moved as one body. The undoped stacks' and crystalline oxides' values were calculated beforehand in the DFT code, with the same PAW files. A threshold shift is the vacuum step of a blank, which is the same stack with a layer of HfO₂, less this stack's.", "check_against_measurements": "This method missed its check: for six elements, differences between mean shifts were 0.32 V off, where 0.25 was allowed and predicting no change gives 0.44. That supports a large change's direction, and not its size. The other quantities are unchecked. No measured shift was compared for Li. No measured shift was compared for W.", "limits": "There is no silicon channel, gate metal or fixed charge, and the layer was put at the interface by hand. The potentials have no explicit long-range electrostatics. PET-MAD's energies favour large dipoles more than r²SCAN's do, so it probably exaggerates differences between layers. The slab's free faces can set its gap. The melt's height is fixed by an assumed volume for each oxide, which the added thickness mostly repeats.", "note": "This is one small glass. Its step scatters from glass to glass by 0.6 to 1.2 V, depending on the layer, so only the mean of many is a prediction. A state's shares are as the DFT code divides it among the atoms, and another division would give other shares.", "zero_of_the_shifts": "The blank only adds HfO₂ to HfO₂, which should shift nothing, yet its vacuum step lies 0.26 ± 0.05 V from that of the stack with no layer, for an unknown cause. So the zero of these shifts is unsure by about that much, and those from the blank were mostly more negative than the measured ones.", "threshold_shift_of_all_cells_V": {"mean": -0.741, "standard_error": 0.079, "cells": 127, "mean_from_the_stack_with_no_layer": -0.474}, "r2SCAN": {"vacuum_step_hafnia_less_silica_eV": -0.594, "slab_gap_eV": 3.213, "highest_filled_state_shares": {"O": 0.95, "Si": 0.0, "Hf": 0.03, "Li": 0.01, "W": 0.01}, "lowest_empty_state_shares": {"O": 0.36, "Si": 0.01, "Hf": 0.08, "Li": 0.0, "W": 0.55}, "threshold_shift_V": -0.823, "largest_force_left_eV_per_angstrom": 0.101, "dopants": {"Li": {"effective_coordination_number": 2.78, "oxygen_bond_angstrom": 1.928, "share_of_its_oxygens_on_Si": 0.73, "share_of_its_oxygens_on_Hf": 0.27}, "W": {"effective_coordination_number": 4.52, "oxygen_bond_angstrom": 1.864, "share_of_its_oxygens_on_Si": 0.2, "share_of_its_oxygens_on_Hf": 0.6}}, "Si_O_Si_bridges": 43, "oxygens_on_one_Si": 10, "O_O_bonds": 0}, "structure_from_the_learned_potentials": {"cell_angstrom": [10.5, 10.5, 28.0], "elements": "O O O O O O Si O O O O O Si Si O O Si O O Si O O Si Si O O O Si O Si Si O O O O O Si O O O Si O O Si Si Si O Si Si Si Si Si O O Si Si O O O O O Si O O Si O O O O O O O Hf O Hf Hf O Hf Hf Hf O Hf O O O O O O O Hf Hf O Hf Hf O O O O Hf O O O Hf O O O O Hf O O O O O Hf O O O Hf Hf Hf O Hf O O O Hf Hf O O O O O O O O O O Hf Hf O O O Hf O O Li Li O W W Li O O O O Li O Li Li O O", "tags": "11011101000011110100001111110101011001101010001011111001111110011000000121112121222212212121211121221121211211122111211112222122112212222121112211111111111111111", "positions_angstrom": [[9.593, 2.598, 11.623], [3.083, 10.46, 12.978], [5.738, 10.232, 6.171], [3.019, 8.425, 14.55], [5.385, 6.768, 13.73], [4.779, 1.776, 10.146], [6.43, 6.566, 7.4], [9.713, 7.213, 11.449], [1.25, 0.537, 7.284], [0.655, 1.933, 5.164], [3.642, 8.702, 6.61], [6.142, 5.999, 8.921], [7.188, 4.134, 12.917], [4.814, 6.318, 9.847], [10.081, 1.273, 8.949], [5.244, 9.203, 13.023], [0.728, 7.141, 7.8], [2.28, 2.071, 9.256], [9.621, 7.134, 5.254], [8.644, 1.46, 8.139], [10.139, 5.967, 7.558], [3.02, 0.403, 5.491], [4.661, 5.324, 13.975], [0.47, 2.36, 12.466], [7.402, 8.024, 12.51], [7.63, 0.7, 11.194], [9.357, 7.368, 14.089], [1.72, 5.101, 12.727], [0.461, 9.756, 5.059], [5.789, 7.76, 12.534], [0.999, 1.764, 8.321], [4.14, 4.951, 10.268], [2.16, 6.698, 7.148], [0.883, 7.42, 9.387], [7.177, 3.337, 11.501], [4.944, 6.432, 6.685], [1.363, 0.512, 5.668], [7.897, 2.364, 9.27], [9.222, 5.363, 15.679], [7.773, 0.113, 7.913], [3.583, 1.017, 9.476], [8.379, 9.39, 5.742], [8.023, 5.514, 12.701], [7.14, 9.61, 6.799], [4.124, 10.233, 6.549], [3.674, 7.267, 7.32], [7.808, 3.37, 14.201], [10.28, 2.947, 6.149], [0.765, 7.447, 10.995], [10.297, 6.253, 14.889], [2.086, 10.248, 11.74], [8.172, 2.155, 10.935], [1.502, 3.615, 12.039], [0.056, 8.493, 7.205], [9.87, 8.713, 5.752], [3.98, 9.611, 14.03], [1.041, 0.976, 11.863], [1.301, 8.82, 11.667], [5.583, 4.32, 13.088], [1.635, 6.181, 11.522], [0.306, 2.382, 14.092], [9.252, 5.818, 6.202], [8.962, 2.128, 6.687], [5.277, 7.252, 11.114], [8.658, 7.003, 12.644], [9.746, 4.379, 5.558], [3.961, 7.389, 8.915], [6.796, 8.162, 7.463], [7.65, 5.815, 6.607], [4.055, 0.388, 8.042], [0.745, 3.134, 7.464], [2.909, 10.323, 10.342], [5.115, 6.582, 21.411], [8.782, 3.928, 19.02], [4.757, 0.532, 17.204], [8.339, 5.238, 17.568], [5.114, 2.698, 22.884], [7.02, 8.249, 18.568], [3.364, 3.994, 22.514], [1.856, 8.888, 16.125], [1.615, 2.699, 22.887], [6.866, 9.245, 22.512], [10.365, 0.215, 21.126], [6.864, 2.744, 20.93], [7.804, 8.976, 16.855], [5.117, 7.95, 22.882], [5.114, 10.39, 22.936], [4.783, 5.071, 15.531], [3.363, 2.743, 20.93], [1.718, 5.517, 17.46], [3.365, 9.244, 22.512], [0.991, 6.914, 15.769], [6.862, 3.994, 22.514], [10.394, 2.685, 18.823], [5.292, 9.406, 18.488], [1.35, 4.09, 18.906], [3.365, 0.216, 21.122], [8.479, 0.795, 15.496], [8.613, 6.58, 21.412], [10.368, 7.995, 20.926], [2.997, 1.808, 17.079], [8.713, 1.407, 19.21], [10.365, 9.242, 22.513], [1.588, 1.547, 19.38], [3.366, 5.467, 21.125], [8.711, 9.287, 19.126], [4.984, 1.815, 19.085], [1.614, 6.58, 21.41], [0.117, 9.104, 17.323], [1.348, 3.873, 16.22], [5.471, 2.274, 16.238], [8.615, 7.949, 22.883], [8.614, 10.391, 22.941], [7.034, 2.615, 18.63], [10.435, 1.65, 17.114], [3.542, 4.579, 18.04], [10.366, 2.742, 20.932], [8.959, 0.067, 17.431], [10.188, 7.83, 18.838], [3.096, 2.816, 18.857], [3.287, 7.021, 17.186], [5.116, 1.331, 21.412], [3.366, 7.994, 20.928], [1.614, 5.14, 22.937], [5.114, 5.14, 22.939], [5.071, 5.691, 17.377], [1.614, 1.33, 21.414], [8.616, 2.7, 22.887], [7.949, 3.262, 16.745], [6.323, 4.466, 18.309], [8.611, 5.14, 22.94], [6.863, 5.466, 21.124], [1.682, 7.145, 19.199], [6.868, 7.995, 20.927], [1.614, 7.949, 22.881], [6.867, 0.218, 21.124], [1.616, 10.39, 22.94], [3.58, 8.199, 18.834], [10.364, 3.994, 22.516], [4.576, 10.284, 15.372], [5.139, 6.903, 19.184], [8.402, 6.749, 19.228], [8.617, 1.332, 21.415], [10.362, 5.467, 21.126], [2.95, 9.667, 17.607], [9.488, 3.462, 15.236], [2.654, 3.878, 10.238], [0.473, 5.34, 13.719], [7.078, 1.952, 15.382], [1.692, 2.09, 15.583], [5.284, 3.469, 10.808], [6.928, 0.874, 17.444], [6.875, 6.675, 17.046], [10.275, 6.036, 17.874], [3.146, 5.247, 13.435], [6.753, 0.038, 12.644], [2.938, 2.403, 14.477], [7.63, 7.756, 15.552], [6.357, 0.804, 9.804], [1.507, 0.224, 15.416], [6.364, 1.276, 13.941]]}, "structure_after_r2SCAN": {"cell_angstrom": [10.5, 10.5, 28.0], "elements": "O O O O O O Si O O O O O Si Si O O Si O O Si O O Si Si O O O Si O Si Si O O O O O Si O O O Si O O Si Si Si O Si Si Si Si Si O O Si Si O O O O O Si O O Si O O O O O O O Hf O Hf Hf O Hf Hf Hf O Hf O O O O O O O Hf Hf O Hf Hf O O O O Hf O O O Hf O O O O Hf O O O O O Hf O O O Hf Hf Hf O Hf O O O Hf Hf O O O O O O O O O O Hf Hf O O O Hf O O Li Li O W W Li O O O O Li O Li Li O O", "tags": "11011101000011110100001111110101011001101010001011111001111110011000000121112121222212212121211121221121211211122111211112222122112212222121112211111111111111111", "positions_angstrom": [[9.528, 2.653, 11.528], [2.969, 10.426, 12.883], [5.738, 10.232, 6.171], [2.865, 8.324, 14.38], [5.327, 6.721, 13.757], [4.739, 1.689, 10.195], [6.43, 6.566, 7.4], [9.606, 7.166, 11.363], [1.25, 0.537, 7.284], [0.655, 1.933, 5.164], [3.642, 8.702, 6.61], [6.142, 5.999, 8.921], [7.073, 4.083, 12.832], [4.775, 6.253, 9.808], [10.078, 1.277, 8.942], [5.112, 9.13, 12.905], [0.728, 7.141, 7.8], [2.282, 2.064, 9.246], [9.621, 7.134, 5.254], [8.644, 1.46, 8.139], [10.139, 5.967, 7.558], [3.02, 0.403, 5.491], [4.564, 5.271, 13.898], [0.387, 2.336, 12.362], [7.307, 7.981, 12.464], [7.628, 0.682, 11.143], [9.268, 7.283, 14.004], [1.629, 5.056, 12.653], [0.461, 9.756, 5.059], [5.699, 7.682, 12.518], [0.999, 1.764, 8.321], [4.075, 4.877, 10.14], [2.16, 6.698, 7.148], [0.86, 7.433, 9.373], [7.076, 3.301, 11.414], [4.944, 6.432, 6.685], [1.363, 0.512, 5.668], [7.866, 2.375, 9.223], [9.063, 5.238, 15.541], [7.773, 0.113, 7.913], [3.547, 0.971, 9.48], [8.379, 9.39, 5.742], [7.916, 5.461, 12.617], [7.14, 9.61, 6.799], [4.124, 10.233, 6.549], [3.674, 7.267, 7.32], [7.644, 3.273, 14.097], [10.28, 2.947, 6.149], [0.669, 7.423, 10.965], [10.161, 6.126, 14.789], [1.965, 10.216, 11.656], [8.115, 2.155, 10.879], [1.454, 3.569, 11.958], [0.056, 8.493, 7.205], [9.87, 8.713, 5.752], [3.837, 9.518, 13.901], [0.937, 0.958, 11.734], [1.163, 8.802, 11.643], [5.467, 4.312, 12.945], [1.537, 6.158, 11.477], [0.169, 2.296, 13.974], [9.252, 5.818, 6.202], [8.962, 2.128, 6.687], [5.196, 7.096, 11.135], [8.557, 6.946, 12.563], [9.746, 4.379, 5.558], [3.961, 7.389, 8.915], [6.796, 8.162, 7.463], [7.65, 5.815, 6.607], [4.055, 0.388, 8.042], [0.745, 3.134, 7.464], [2.797, 10.264, 10.26], [4.934, 6.385, 21.251], [8.601, 3.749, 18.884], [4.599, 0.376, 17.084], [8.174, 5.071, 17.437], [4.934, 2.501, 22.724], [6.858, 8.076, 18.414], [3.184, 3.797, 22.354], [1.703, 8.767, 15.977], [1.434, 2.502, 22.727], [6.685, 9.048, 22.352], [10.184, 0.018, 20.966], [6.684, 2.548, 20.77], [7.654, 8.794, 16.689], [4.937, 7.754, 22.722], [4.934, 10.194, 22.776], [4.66, 4.896, 15.424], [3.182, 2.547, 20.769], [1.562, 5.361, 17.351], [3.184, 9.048, 22.352], [0.857, 6.767, 15.674], [6.682, 3.798, 22.354], [10.22, 2.515, 18.667], [5.135, 9.228, 18.332], [1.181, 3.917, 18.782], [3.184, 0.02, 20.962], [8.327, 0.656, 15.335], [8.432, 6.384, 21.252], [10.188, 7.798, 20.766], [2.825, 1.646, 16.941], [8.549, 1.22, 19.035], [10.184, 9.045, 22.353], [1.402, 1.366, 19.222], [3.185, 5.27, 20.965], [8.538, 9.115, 18.967], [4.806, 1.623, 18.943], [1.434, 6.384, 21.25], [-0.04, 8.946, 17.17], [1.181, 3.728, 16.111], [5.319, 2.154, 16.168], [8.435, 7.753, 22.723], [8.434, 10.194, 22.781], [6.857, 2.439, 18.482], [10.283, 1.482, 16.953], [3.375, 4.409, 17.922], [10.185, 2.545, 20.772], [8.814, -0.11, 17.261], [10.015, 7.66, 18.681], [2.91, 2.643, 18.718], [3.153, 6.859, 17.048], [4.935, 1.134, 21.251], [3.185, 7.797, 20.767], [1.434, 4.943, 22.777], [4.934, 4.944, 22.779], [4.911, 5.513, 17.274], [1.434, 1.134, 21.254], [8.436, 2.503, 22.727], [7.811, 3.104, 16.605], [6.166, 4.285, 18.185], [8.43, 4.943, 22.78], [6.683, 5.27, 20.964], [1.513, 6.972, 19.029], [6.688, 7.798, 20.766], [1.434, 7.752, 22.721], [6.687, 0.022, 20.964], [1.435, 10.193, 22.779], [3.422, 8.031, 18.683], [10.183, 3.798, 22.356], [4.433, 10.153, 15.255], [4.975, 6.734, 19.045], [8.23, 6.576, 19.076], [8.436, 1.135, 21.255], [10.182, 5.27, 20.966], [2.789, 9.515, 17.466], [9.338, 3.342, 15.087], [2.585, 3.832, 10.183], [0.356, 5.231, 13.621], [6.922, 1.817, 15.281], [1.549, 1.954, 15.459], [5.161, 3.406, 10.838], [6.769, 0.701, 17.261], [6.707, 6.493, 16.91], [10.105, 5.856, 17.745], [3.051, 5.234, 13.356], [6.768, -0.057, 12.587], [2.794, 2.292, 14.357], [7.426, 7.536, 15.425], [6.315, 0.769, 9.795], [1.353, 0.089, 15.256], [6.187, 1.195, 13.822]]}, "run_times": ["melt and quench of 2 cells with the learned potential PET-MAD, 64 runs (161 atoms): 2,930 to 5,419 s each on 4 vCPUs (AMD EPYC, Intel Xeon).", "r²SCAN relaxation, 127 runs (161 atoms): 95 to 744 s each on 16 vCPUs (AMD EPYC, Intel Xeon).", "HSE06 single point, 4 runs (161 atoms): 447 to 603 s each on 16 vCPUs (AMD EPYC, Intel Xeon)."]}